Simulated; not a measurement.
{"formula": "Y2Au2Sn", "space_group": "P4/mbm", "property": "plasma frequency and Fermi velocity", "method": {"name": "r²SCAN", "program": "The DFT code and BoltzTraP2 26.3.1", "known_error": "In our tests on 28 metals, its plasma frequencies missed the measured ones by 13% in the median and were mostly too high, most of all in the magnets Fe and FeSn, at 1.7 and 2.6 times the measured."}, "notes": ["BoltzTraP2 interpolated the bands from 236 irreducible k-points. The sums over the Fermi surface are at 300 K, without spin–orbit coupling. The plasma frequency is Drude's, unscreened. All electrons are taken to have one mean free path λ, which isn't calculated. Correlations that make electrons heavier are left out."], "structure": {"cell": {"a": 7.86, "c": 3.794}, "sites": [["Y", "4g", 0.1703, 0.6703, 0], ["Au", "4h", 0.3727, 0.8727, 0.5], ["Sn", "2b", 0, 0, 0.5]], "relaxed_in": "r²SCAN", "starting_structure": "a calculated one from the Open Quantum Materials Database"}, "values": {"plasma_frequency_eV": 4.35, "rms_fermi_velocity_1e5_m_per_s": 6.97, "resistivity_times_mean_free_path_1e-16_ohm_m2": 18.9, "lowest_plasma_frequency_eV": 3.08, "highest_plasma_frequency_eV": 6.15, "resistivity_times_mean_free_path_along_best_axis_1e-16_ohm_m2": 9.32, "resistivity_times_mean_free_path_along_worst_axis_1e-16_ohm_m2": 38.8}, "ground_state": {"method": "r²SCAN", "program": "dft", "energy_above_hull_meV_per_atom": 40, "magnetic_order": "none"}, "notes_on_the_results": {"notes": ["The plasma frequency is 3.08 eV in the ab plane and 6.15 along c, with a root mean square of 4.35. On their own k-mesh, these sums have 0.35 states per eV and atom at the Fermi level.", "The resistivity times λ is 38.8 × 10⁻¹⁶ Ω m² in the ab plane and 9.32 along c, with a harmonic mean of 18.9."]}, "run_times": {"this_property": ["r²SCAN single point with band energies (10 atoms, 192 k-points, bands at 42 k-points): 37 s on 4 vCPUs (Intel Xeon).", "r²SCAN single point with band energies, 4 runs (10 atoms, 192 k-points): from 7 s (bands at 100 k-points) to 16 s (bands at 320 k-points) on 16 vCPUs, summing to 46 s.", "BoltzTraP2, band interpolation and Boltzmann transport, 3 runs (10 atoms, 8 bands): from 5 s (42 irreducible k-points) to 6 s (236 irreducible k-points) on 4 vCPUs (Intel Xeon), summing to 17 s.", "Together these used 16 vCPU-minutes."]}}